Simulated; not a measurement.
{"formula": "Al2TiO5", "space_group": "Cmc2_1", "property": "piezoelectric response", "method": {"name": "r²SCAN, from the Berry phases and stresses of strained cells, the Born charges and the vibrations at Γ, at 0 K", "program": "dft", "known_error": "In our tests of r²SCAN on three crystals like wurtzite, d₃₃ was 2 to 20% from the measured one, and a soft crystal's coefficients, or those whose electrons' and atoms' parts largely cancel, can be much further off."}, "notes": ["The coefficients are the independent ones of one domain, in Voigt's notation, with x along a and y in the plane of a and b. e is for a held strain, and d for a free crystal.", "The remaining notes are on the crystal's structure and ground state.", "In a wide-gap oxide of Ti, V, Nb, Ta, Mo or W, the gap in r²SCAN is typically 0 to 15% below the measured edge of absorption, by our tests."], "values": {"largest_longitudinal_e_C_per_m2": 0.14, "largest_longitudinal_d_pC_per_N": 0.8, "largest_shear_d_pC_per_N": 5.6, "size_of_hydrostatic_d_pC_per_N": 1.3, "largest_longitudinal_g_mV_m_per_N": 6.6, "largest_thickness_coupling_k2_percent": 0.1, "largest_shear_thickness_coupling_k2_percent": 0.7, "largest_clamped_film_e31f_C_per_m2": 0.8, "largest_harvesting_figure_GPa": 4.0, "e_C_per_m2": {"e15": -0.01, "e24": 0.26, "e31": 0.26, "e32": -0.82, "e33": -0.09}, "d_pC_per_N": {"d15": -0.1, "d24": 3.1, "d31": 2.3, "d32": -3.3, "d33": -0.4}, "elastic_constants_GPa": {"C11": 375, "C12": 169, "C13": 153, "C22": 360, "C23": 92.1, "C33": 351, "C44": 85.8, "C55": 139, "C66": 77.7}}, "structure": {"cell": {"a": 3.624, "b": 9.445, "c": 9.525}, "sites": [["Al", "4a", 0, 0.1422, 0], ["Al", "4a", 0, 0.1901, 0.3234], ["Ti", "4a", 0, 0.1263, 0.6311], ["O", "4a", 0, 0.0438, 0.449], ["O", "4a", 0, 0.0595, 0.1808], ["O", "4a", 0, 0.2465, 0.8238], ["O", "4a", 0, 0.307, 0.4955], ["O", "4a", 0, 0.3181, 0.1502]], "relaxed_in": "r²SCAN", "starting_structure": "a calculated one from the Alexandria database"}, "ground_state": {"method": "r²SCAN", "program": "dft", "energy_above_hull_meV_per_atom": 34, "magnetic_order": "none"}, "notes_on_the_results": {"notes": ["The longitudinal e is largest in size along (x, y, z) = (0.00, 0.73, 0.69), at −0.14 C/m². Of that, +0.03 comes from the electrons with the atoms held, and −0.17 from the atoms' shifts, to which the vibration at 358 cm⁻¹ (36% O, 34% Ti and 29% Al, by kinetic energy) gives −0.14.", "A plate's most nearly longitudinal thickness vibration has a coupling k² of up to 0.1%, with the plate's normal along (x, y, z) = (0.00, 0.82, 0.57). Along it, the static permittivity with the cell held is 14.8, and the stiffness against stretching is 317 GPa. A shear thickness vibration's k² is up to 0.7%, with the normal along b. Its motion is along (x, y, z) = (0.00, 0.00, 1.00), with an e of 0.26 C/m² in size and a stiffness at zero field of 85.8 GPa. The static permittivity along that normal is 13.4.", "In a film that its substrate holds in the plane, the transverse coefficient e₃₁,f, which is the charge on its faces for a stretch in the plane, is up to 0.80 C/m² in size, with the film's normal along c. With that normal, e₃₁,f is −0.80 C/m² for a stretch along (x, y, z) = (0.00, 1.00, 0.00), against +0.30 for one across that. Of the −0.80, −0.28 comes from the electrons with the atoms held, and −0.52 from the atoms' shifts, to which the vibration at 127 cm⁻¹ (68% O and 25% Ti, by kinetic energy) gives −0.49. The harvesting figure e₃₁,f²/ε is up to 4.0 GPa, with the normal along c, where the film's relative permittivity is 17.9.", "In size, the largest longitudinal d is 0.8 pC/N, along (x, y, z) = (0.85, 0.00, 0.53). The largest voltage coefficient g of a plate with electrodes on its faces, which is d over the free crystal's permittivity, both along its normal, is 6.6 mV m/N, along (x, y, z) = (0.87, 0.00, 0.49). The largest shear coefficient of any cut is 5.6 pC/N in size, with the field along c, and the shear in the plane normal to the field. The hydrostatic coefficient, which is the polarisation that an equal pressure on all sides gives, is 1.3 pC/N in size. For a field along the polar axis, in whichever sense gives the larger result, the least of the three principal strain coefficients is −2.3 pC/N.", "The remaining notes are on the crystal's structure and ground state.", "Another structure of this formula, one from the Materials Project in space group Cmcm, lies 12 meV per atom below the crystal."]}, "run_times": {"this_property": ["r²SCAN DFPT Γ-point phonons, permittivity and Born charges with their ground state (16 atoms, 80 k-points, further k-points of its own for the field's response): 36 s on 16 vCPUs (AMD EPYC).", "r²SCAN single point with Berry-phase polarisation, 7 runs (16 atoms, 147 k-points): 43 to 63 s each on 4 vCPUs (AMD EPYC), summing to 6.4 min.", "Together these used 35 vCPU-minutes."]}}